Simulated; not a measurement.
{"formula": "CuCoS2", "space_group": "P2_1/m", "property": "orbital make-up of the electronic states", "method": {"name": "r²SCAN, with Löwdin's projections of the states", "program": "our DFT code", "known_error": "In our tests on 61 crystals, our DFT code and VASP agreed within 0.05 eV on a centre and 1 point on a share nine times in ten, but another choice of orbitals often changes a share by 10 to 60% of itself, and typically moves a centre by 0.1 eV, or by 0.3 for an early metal's d and 0.7 for a metal's p."}, "notes": ["Our DFT code projects the states on free atoms' orbitals, made orthogonal by Löwdin's method, and our own script averages over energy, so counts and shares are approximate.", "A shell's centre is the mean energy of the middle 80% of its filled states, over all its element's atoms, and its marks are the means around their 10% and 90% points. Its count includes its share of the bonds, so a formally empty shell has one too.", "Energies are from the valence-band top, and states are counted down to −12 eV, or −17 for S 3p. A shell may have gaps between its marks, so its centre is a mean and needn't be a level. Weight in a distant band can pull a mark far out, and the centre too.", "The shares of the highest filled and the lowest empty state are means over any states that are degenerate with them. Those within 0.3 eV can differ, since a flatter band nearby can outweigh that state.", "The rest of the states lies in shells that aren't named, such as most elements' outer s, or in no orbital, as between the atoms. Most metals' empty p shells aren't projected on, so their neighbours' counts and shares take in part of that weight.", "The remaining notes are on the crystal's structure and ground state.", "r²SCAN puts Cu's and Ag's filled d levels too high, so such a compound's gap is typically 0.6 to 1.1 eV too narrow, and can close."], "structure": {"cell": {"a": 5.817, "b": 3.355, "c": 6.847, "beta": 106.46}, "sites": [["Cu", "2e", 0.1996, 0.25, 0.0021], ["Co", "2e", 0.7503, 0.25, 0.4941], ["S", "2e", 0.1367, 0.25, 0.6774], ["S", "2e", 0.3528, 0.25, 0.3268]], "relaxed_in": "r²SCAN", "starting_structure": "a calculated one from the Alexandria database"}, "values": {"filled_shells": {"Cu 3d": {"electrons_per_atom": 9.7, "centre_eV": -2.37, "lower_mark_eV": -3.7, "upper_mark_eV": -1.6}, "Co 3d": {"electrons_per_atom": 7.6, "centre_eV": -1.93, "lower_mark_eV": -4.5, "upper_mark_eV": -0.8}, "S 3p": {"electrons_per_atom": 4.6, "centre_eV": -4.1, "lower_mark_eV": -6.4, "upper_mark_eV": -1.1}}, "shares_within_0.3_eV_of_the_valence_band_top_percent": {"S 3p": 66, "Co 3d": 20, "Cu 3d": 11, "the rest": 3}, "shares_within_0.3_eV_of_the_conduction_band_bottom_percent": {"Co 3d": 52, "S 3p": 19, "Cu 3d": 4, "the rest": 24}, "shares_of_the_highest_filled_state_percent": {"S 3p": 84, "Cu 3d": 14, "the rest": 2}, "shares_of_the_lowest_empty_state_percent": {"Co 3d": 59, "S 3p": 10, "Cu 3d": 5, "the rest": 27}}, "ground_state": {"method": "r²SCAN", "program": "our DFT code", "energy_above_hull_meV_per_atom": 58, "magnetic_order": "none"}, "run_times": {"this_property": ["Our DFT code, r²SCAN single point with density of states (8 atoms, 270 k-points, 1,530-point k-mesh for the density of states): 13 s on 16 vCPUs (AMD EPYC)."]}}